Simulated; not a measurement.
{"formula": "Cs2LiInSb2", "space_group": "Ibam", "property": "refractive index and optical absorption", "method": {"name": "r²SCAN+rVV10 by independent particles, moved to HSE06's gap, without excitons, local fields, phonons or spin–orbit coupling", "program": "dft", "known_error": "In our tests on 54 crystals with direct gaps over 1.2 eV, it missed the refractive index measured below the gap by 3% on average, while Abbe numbers were about a quarter too high, and absorption near the edge was often only half the measured."}, "notes": ["If p, d or f levels of Sb form a band edge, spin–orbit coupling mixes them, which can brighten a weak or forbidden transition, though not one that parity forbids, and can shrink the spread between polarisations.", "The onsets share the error of HSE06's gap. In our tests on 150 semiconductors to which it gave 1 to 4 eV, HSE06 missed the measured gap by 0.3 eV on average, and was up to about 1 eV too narrow in ionic ones.", "The remaining notes are on the crystal's structure and ground state.", "Without spin–orbit coupling, a narrow gap in r²SCAN+rVV10 of a compound of Sb, Te, Hg or Tl can be too wide as well as too narrow.", "With spin–orbit coupling a gap in r²SCAN+rVV10 is usually too narrow, so it needn't be nearer the real one than the gap without."], "caution": "Some of these results are doubtful; see the notes after them.", "structure": {"cell": {"a": 7.05, "b": 17.342, "c": 7.106}, "sites": [["Cs", "8j", 0.2389, 0.1738, 0], ["Li", "4a", 0, 0, 0.25], ["In", "4b", 0.5, 0, 0.25], ["Sb", "8j", 0.2388, 0.4096, 0]], "relaxed_in": "r²SCAN+rVV10", "starting_structure": "a calculated one from the Alexandria database"}, "values": {"refractive_index_at_long_wavelengths": 2.86, "electronic_permittivity": 8.18, "refractive_index_at_589_nm": 3.5, "refractive_index_at_589_nm_by_polarisation": {"along a": 3.54, "along b": 3.26, "along c": 3.68}, "birefringence_at_long_wavelengths": 0.275, "birefringence_at_589_nm": 0.421, "abbe_number": null, "onset_of_direct_absorption_at_1_per_μm_eV": 1.66, "onset_above_band_gap_eV": 0.63, "onset_of_direct_absorption_at_10_per_μm_eV": 2.18, "direct_absorption_at_589_nm_per_μm": 8.6, "efficiency_of_an_ideal_solar_cell_0.5_μm_thick_by_direct_absorption_percent": 17.3}, "ground_state": {"method": "r²SCAN+rVV10", "program": "dft", "energy_above_hull_meV_per_atom": 0, "magnetic_order": "none"}, "notes_on_the_results": {"notes": ["Every transition is moved up by 0.27 eV, which makes the least direct gap 1.13 eV, as in HSE06. The band gap in HSE06 is 1.03 eV, and without phonons nothing is absorbed between the two.", "The transition across r²SCAN+rVV10's least direct gap, at Γ, is forbidden or nearly so: its Kane energy 2|p|²/m is under 0.01 eV. The first transition at that point whose mean Kane energy is 1 eV or more lies 0.68 eV higher.", "Direct absorption that is under 1 per μm, but can still matter in a thick piece, begins at the least direct gap of 1.13 eV.", "Some polarisation reaches 1 per μm at 1.63 eV, and at 1.72 eV all of them do, a spread of 0.09 eV. By axis, it is first reached at 1.63 eV along a, 1.72 eV along b and 1.65 eV along c.", "Up to 8 eV, the mean ε₂, smoothed by 0.1 eV, has a peak of 14 at 3.7 eV.", "Light of 589 nm lies above the direct gap, so the index there is the real part of a complex one, which we haven't tested and which can change fast with the wavelength. The mean index rises by 0.3002 from 656 to 486 nm, for an Abbe number of 8.3, which doesn't count, since the crystal absorbs at or near those wavelengths.", "Sunlight (AM1.5G) offers 46.6 mA/cm² above the band gap of 1.03 eV, of which a film 500 nm thick on a mirror, with no reflection at its front, absorbs 26.0 by direct transitions. With only the radiative loss of a perfect absorber with that gap, a film's efficiency would be 17.3%.", "Spin–orbit coupling, which is left out, narrows the least direct gap by 0.19 eV, and may move the onsets by as much. The absorption at 589 nm could then be much stronger."]}, "run_times": {"this_property": ["HSE06 single point with band energies (12 atoms, 32 k-points, bands at 5 k-points): 42 s on 16 vCPUs (Intel Xeon).", "r²SCAN+rVV10 single point with independent-particle optics (12 atoms, 75 k-points, 138 bands, k·p interpolation between the k-points): 54 s on 4 vCPUs (Intel Xeon).", "r²SCAN+rVV10 single point with independent-particle optics (12 atoms, 75 k-points, 1 k-point for the optics, 21 empty bands): 1.8 min on 4 vCPUs (Intel Xeon).", "Together these used 22 vCPU-minutes."]}}